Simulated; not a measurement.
{"material": "amorphous Ga₅₀Ge₃₀W₂₀ oxide", "nominal_atomic_percent": {"Ga": 16.95, "Ge": 10.17, "O": 66.1, "W": 6.78}, "how_its_cells_were_made": "The learned potential PET-MAD-S 1.6 cooled 6 melts of about 100 atoms (starting temperature 3300 to 3900 K) at 73 to 86 K/ps, with its pressure corrected to DFT's, to 45% of their starting temperature, and then to 300 K in a few ps. VASP, in r²SCAN+rVV10 without spin, then relaxed each glass's atoms and volume at 0 K. Springs kept the hot anions from pairing. So fast a quench leaves more disorder than a real glass has, and the composition may really crystallise or unmix.", "cell": "Number 4 of 6. One cell's values scatter about the glass's.", "atoms_in_the_cell": {"Ga": 18, "Ge": 11, "O": 67, "W": 6}, "structure": {"method": "A learned potential's quench, last relaxed in r²SCAN+rVV10 by our DFT code.", "cubic_cell_side_angstrom": 11.195, "positions_angstrom": {"Ga": [[6.58, 10.45, 5.02], [8.77, 10.1, 2.28], [6.31, 10.89, 8.0], [6.32, 4.43, 5.41], [8.2, 1.82, 3.43], [7.07, 9.38, 10.66], [4.34, 6.37, 8.22], [2.3, 8.33, 10.52], [1.67, 10.55, 1.19], [9.79, 6.44, 2.64], [3.84, 4.67, 3.4], [0.22, 1.88, 7.46], [6.76, 7.76, 6.57], [1.53, 2.12, 10.61], [7.12, 4.5, 2.47], [8.98, 9.54, 7.87], [7.46, 1.56, 0.66], [10.41, 3.85, 3.36]], "Ge": [[9.11, 8.54, 5.01], [9.45, 6.2, 8.71], [11.07, 7.3, 11.1], [6.61, 6.3, 9.62], [0.15, 4.89, 6.44], [1.96, 7.57, 7.42], [0.82, 10.05, 6.39], [4.49, 7.17, 5.14], [1.56, 5.0, 1.14], [3.61, 0.26, 6.53], [0.36, 9.15, 3.39]], "O": [[3.17, 1.4, 10.48], [1.15, 3.75, 0.01], [4.68, 11.15, 8.84], [5.29, 9.65, 10.89], [7.93, 0.49, 2.1], [10.42, 10.37, 2.96], [8.97, 1.62, 10.69], [7.0, 7.54, 10.81], [5.44, 11.14, 3.71], [0.18, 5.15, 2.26], [8.02, 5.37, 9.32], [2.72, 3.97, 4.84], [8.04, 9.58, 4.05], [2.29, 0.41, 2.54], [1.27, 6.2, 6.64], [3.12, 4.74, 1.76], [10.82, 4.81, 4.83], [1.33, 8.92, 1.99], [7.52, 9.16, 1.26], [8.9, 4.86, 2.84], [7.9, 7.16, 3.01], [6.04, 7.41, 8.26], [1.29, 9.35, 4.83], [0.52, 8.76, 10.42], [7.77, 0.88, 5.12], [10.38, 7.79, 3.91], [4.5, 0.45, 1.37], [7.27, 1.28, 7.73], [10.11, 10.8, 8.71], [7.65, 3.23, 4.69], [0.28, 1.73, 9.28], [1.11, 3.46, 6.95], [8.34, 7.22, 5.82], [5.07, 5.53, 9.7], [5.32, 11.12, 6.38], [5.61, 8.52, 5.21], [9.87, 7.45, 1.12], [0.69, 8.71, 7.58], [1.53, 6.65, 0.37], [3.47, 6.44, 4.03], [9.95, 5.14, 7.44], [9.71, 2.4, 6.86], [3.09, 1.78, 7.35], [5.73, 4.83, 3.66], [5.24, 7.74, 2.27], [10.71, 6.08, 9.91], [2.79, 7.34, 9.02], [0.47, 0.53, 6.33], [3.24, 0.86, 4.91], [7.3, 3.89, 6.97], [7.23, 2.79, 1.96], [3.47, 4.8, 7.57], [9.6, 10.31, 0.22], [9.99, 2.15, 3.27], [8.96, 7.85, 8.57], [2.59, 10.16, 6.99], [9.99, 9.55, 6.19], [6.7, 5.62, 1.07], [7.34, 9.65, 6.78], [7.62, 10.21, 9.2], [2.86, 9.98, 11.06], [3.61, 7.48, 6.72], [5.66, 6.08, 6.05], [6.14, 1.1, 10.71], [0.58, 0.6, 0.25], [4.95, 3.19, 5.97], [4.26, 2.62, 3.08]], "W": [[3.98, 0.89, 3.16], [10.2, 0.36, 10.35], [3.26, 3.43, 6.46], [4.55, 0.15, 10.71], [6.78, 7.38, 1.65], [7.99, 2.3, 6.46]]}}, "density": {"method": "The volume that VASP's r²SCAN+rVV10 gave after the learned potential's quench.", "known_error": "It was 4% from the measured density (root mean square) in 45 oxide glasses and dense films.", "g_per_cm3": 5.01}, "thermal_conductivity": {"method": "Calculated by the harmonic theory of Allen and Feldman, in r²SCAN+rVV10 without spin, by our plane-wave PAW DFT code. That relaxed the cell's atoms again at its volume, to 0.003 eV/Å, and found its force constants by perturbation theory, at 500 eV and Γ. They were interpolated to 4×4×4 wavevectors, with the long-ranged forces of the Born charges. A mode's diffusivity sums its couplings to the others by the heat flux, and we gave that sum's delta function a Gaussian's standard deviation of 1.1 meV, which is four spacings of the lower half of the modes. The modes have Bose–Einstein statistics, and the structure is frozen at every temperature. Anharmonicity, the long free paths of sound waves, any electrons' heat and a film's interfaces are left out.", "known_error": "It usually reads low, and it failed its check on films. For about 55 bulk oxide glasses at room temperature, it gave a median 0.8 of the measured value, and 0.65 to 1.1 for eight in ten. About a quarter of those were measured as diffusivities, which we multiplied by our own heat capacities. For 19 oxide and nitride films the median was 0.8 too, but that range was 0.5 to 1.6, and it predicted the changes between one laboratory's films no better than assuming none. In–Zn and In–Ga–Zn oxides read 0.45 to 0.75, and no oxide of Hf or Zr could be checked. Other temperatures are nearly unchecked, and the cold values can be much lower still, as Si₃N₄'s was at 100 K.", "at_300_k_w_per_m_k": 0.621, "along_x_y_and_z_at_300_k_w_per_m_k": [0.639, 0.558, 0.667], "by_temperature_w_per_m_k": {"100 K": 0.363, "150 K": 0.47, "200 K": 0.538, "250 K": 0.586, "300 K": 0.621, "400 K": 0.667, "500 K": 0.693, "600 K": 0.71}}, "dielectric_response": {"method": "Perturbation theory in r²SCAN+rVV10 by our DFT code, on a shifted 2×2×2 mesh, with the ions' part from the harmonic modes at Γ. One soft mode can dominate that part in a cell.", "known_error": "These weren't themselves checked against measurements. In 356 oxide cells both constants were a median 2% above those of a method in VASP, whose static constant erred by about 25% against measured oxides. That one was 1.6 to 1.8 times too high for five of nine films with much La or Zr, and only 0.4 to 0.6 of the four highest measured constants, those of Nb₂O₅, SrTa₂O₆, LaLuO₃ and a bismuth borate.", "electronic_dielectric_constant": 3.32, "static_dielectric_constant": 12.4, "mean_born_charges_e": {"Ga": 3.12, "Ge": 3.46, "O": -1.88, "W": 5.3}}, "run_times": ["r²SCAN+rVV10 relaxation, perturbation theory with a field and Allen–Feldman sums in our DFT code (102 atoms): 815 s on 16 vCPUs (AMD EPYC)."]}